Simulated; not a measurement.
{"formula": "Ba3Sn2O7", "space_group": "Cmmm", "property": "electric field gradients and quadrupole couplings", "method": {"name": "r²SCAN+rVV10", "program": "dft", "known_error": "In our tests on 74 crystals, 83 quadrupole couplings of various elements lay typically 10% from the measured ones, and within 25% four times in five, though small ones can be far off."}, "notes": ["The gradients are for atoms at rest. Vzz is the tensor's principal value of largest size. A coupling is the size of eQVzz/h, for the isotope's tabulated quadrupole moment Q (Stone, IAEA, INDC(NDS)-0833, 2021). A site's number counts its element's sites in the structure's order.", "Spin–orbit coupling is left out, which can move the gradients at and beside Sn. In our tests it moved some heavy elements' by next to nothing, and Bi's in Bi₂Se₃ by over half.", "The remaining notes are on the crystal's structure and ground state.", "The gap in r²SCAN+rVV10 is typically 20 to 30% too narrow, by our tests."], "caution": "Some of these results are doubtful; see the notes after them.", "structure": {"cell": {"a": 4.158, "b": 21.885, "c": 4.052}, "sites": [["Ba", "2a", 0, 0, 0], ["Ba", "4i", 0, 0.1825, 0], ["Sn", "4j", 0, 0.4049, 0.5], ["O", "2c", 0.5, 0, 0.5], ["O", "4i", 0, 0.4058, 0], ["O", "4j", 0, 0.0937, 0.5], ["O", "4j", 0, 0.3114, 0.5]], "relaxed_in": "r²SCAN+rVV10", "starting_structure": "a calculated one from the Alexandria database"}, "values": {"sites": {"Ba1": {"Vzz_1e21_V_per_m2": 1.96, "asymmetry": 0.83, "isotope": "137Ba", "quadrupole_coupling_size_MHz": 11.2, "highest_NQR_line_MHz": 6.19}, "Ba2": {"Vzz_1e21_V_per_m2": 14.5, "asymmetry": 0.52, "isotope": "137Ba", "quadrupole_coupling_size_MHz": 82.7, "highest_NQR_line_MHz": 43.2}, "Sn": {"Vzz_1e21_V_per_m2": 5.4, "asymmetry": 0.85}, "O1": {"Vzz_1e21_V_per_m2": 10.2, "asymmetry": 0.03, "Vzz_axis": "along b (towards a neighbouring Sn)", "isotope": "17O", "quadrupole_coupling_size_MHz": 6.29, "highest_NQR_line_MHz": 1.89}, "O2": {"Vzz_1e21_V_per_m2": 8.97, "asymmetry": 0.13, "Vzz_axis": "along c (towards a neighbouring Sn)", "isotope": "17O", "quadrupole_coupling_size_MHz": 5.55, "highest_NQR_line_MHz": 1.66}, "O3": {"Vzz_1e21_V_per_m2": 8.84, "asymmetry": 0.1, "Vzz_axis": "along a (towards a neighbouring Sn)", "isotope": "17O", "quadrupole_coupling_size_MHz": 5.47, "highest_NQR_line_MHz": 1.64}, "O4": {"Vzz_1e21_V_per_m2": 6.64, "asymmetry": 0.27, "Vzz_axis": "along b (towards a neighbouring Sn)", "isotope": "17O", "quadrupole_coupling_size_MHz": 4.11, "highest_NQR_line_MHz": 1.22}}}, "ground_state": {"method": "r²SCAN+rVV10", "program": "dft", "energy_above_hull_meV_per_atom": 81, "magnetic_order": "none"}, "notes_on_the_results": {"notes": ["By Löwdin's projections, O1's p orbital along the axis of Vzz holds 1.52 electrons, and the two across it 1.77 each on average; O2's p orbital along the axis of Vzz holds 1.54 electrons, and the two across it 1.77 each on average; O3's p orbital along the axis of Vzz holds 1.54 electrons, and the two across it 1.76 each on average. These counts move charge from anions to cations, so they compare only between sites with like neighbours, and to about 0.03 electron. In our tests such counts followed large changes of a gradient, but not always those of about 10%.", "Where the asymmetry is near 1, Vzz's sign and axis say little.", "The remaining notes are on the crystal's structure and ground state.", "The crystal lies 81 meV per atom above another structure of this formula, one from the Materials Project in space group I4/mmm."]}, "run_times": {"this_property": ["r²SCAN+rVV10 single point with electric field gradients (12 atoms, 243 k-points): 18 s on 4 vCPUs (AMD EPYC).", "r²SCAN+rVV10 single point (12 atoms, 243 k-points): 23 s on 4 vCPUs (AMD EPYC).", "Together these used 2.7 vCPU-minutes."]}}